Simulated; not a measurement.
{"formula": "Ag5Br4Cl2", "space_group": "C2/m", "property": "orbital make-up of the electronic states", "method": {"name": "r²SCAN+rVV10, with Löwdin's projections of the states", "program": "our DFT code", "known_error": "In our tests on 61 crystals, our DFT code and VASP agreed within 0.05 eV on a centre and 1 point on a share nine times in ten, but another choice of orbitals often changes a share by 10 to 60% of itself, and typically moves a centre by 0.1 eV, or by 0.3 for an early metal's d and 0.7 for a metal's p."}, "notes": ["Our DFT code projects the states on free atoms' orbitals, made orthogonal by Löwdin's method, and our own script averages over energy, so counts and shares are approximate.", "A shell's centre is the mean energy of the middle 80% of its filled states, over all its element's atoms, and its marks are the means around their 10% and 90% points. Its count includes its share of the bonds, so a formally empty shell has one too.", "Energies are from the Fermi level, and states are counted down to −12 eV, or −17 for Br 4p and Cl 3p. A shell may have gaps between its marks, so its centre is a mean and needn't be a level. Weight in a distant band can pull a mark far out, and the centre too.", "Densities of states are of both spins, and are converged to about 5%, except beside narrow peaks and in dips. Those at the Fermi level are averaged over about 0.1 eV, so beside a steep edge they take in its tail.", "The rest of the states lies in shells that aren't named, such as most elements' outer s, or in no orbital, as between the atoms. Most metals' empty p shells aren't projected on, so their neighbours' counts and shares take in part of that weight.", "These states are calculated without spin–orbit coupling, which would split Br 4p."], "caution": "The crystal's structure or ground state is in some doubt; see the notes after the results.", "structure": {"cell": {"a": 7.201, "b": 3.965, "c": 19.322, "beta": 88.59}, "sites": [["Ag", "2a", 0, 0, 0], ["Ag", "4i", 0.1655, 0, 0.6392], ["Ag", "4i", 0.2972, 0, 0.1563], ["Br", "4i", 0.0478, 0, 0.7684], ["Br", "4i", 0.169, 0, 0.4233], ["Cl", "4i", 0.3435, 0, 0.9256]], "relaxed_in": "r²SCAN+rVV10", "starting_structure": "a calculated one from the Alexandria database"}, "values": {"filled_shells": {"Ag 4d": {"electrons_per_atom": 9.8, "centre_eV": -2.52, "lower_mark_eV": -4.0, "upper_mark_eV": -0.9}, "Br 4p": {"electrons_per_atom": 5.5, "centre_eV": -2.49, "lower_mark_eV": -4.2, "upper_mark_eV": -0.4}, "Cl 3p": {"electrons_per_atom": 5.6, "centre_eV": -3.44, "lower_mark_eV": -4.9, "upper_mark_eV": -0.9}}, "states_at_the_fermi_level_per_eV_per_atom": 0.62, "mean_states_per_eV_per_atom_in_ranges_from_the_fermi_level": {"−1.5 to 0 eV": 1.12, "−0.3 to 0 eV": 0.99, "0 to 0.3 eV": 0.31, "0 to 1.5 eV": 0.062}, "shares_at_the_fermi_level_percent": {"Br 4p": 50, "Ag 4d": 38, "Cl 3p": 11, "the rest": 1}, "states_at_the_fermi_level_per_eV_per_atom_of_its_element": {"Ag 4d": 0.52, "Br 4p": 0.86, "Cl 3p": 0.37}}, "ground_state": {"method": "r²SCAN+rVV10", "program": "our DFT code", "energy_above_hull_meV_per_atom": 52, "magnetic_order": "none"}, "notes_on_the_results": {"notes": ["Within 1.5 eV of the Fermi level the density of states, per eV and atom and averaged over about 0.1 eV, is highest (1.32) at −0.40 eV. It stays above half of that from −1.73 to −0.03 eV, which reaches beyond those 1.5 eV. Within 1.5 eV of the Fermi level it is lowest (0.000) at +1.15 eV.", "The remaining notes are on the crystal's structure and ground state.", "The crystal's relaxation moved far from the starting structure.", "By the formula's charges, there are holes on its Ag or its anions, which r²SCAN+rVV10 may spread too far. So the real crystal may have moments or a gap, as most other salts with such holes do in our calculations."]}, "run_times": {"this_property": ["Our DFT code, r²SCAN+rVV10 single point with density of states (11 atoms, 300 k-points, 1,444-point k-mesh for the density of states): 1.7 min on 16 vCPUs (Intel Xeon)."]}}